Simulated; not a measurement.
{"formula": "Hf2ZrNi4Bi2Sb2", "space_group": "I-42m", "property": "refractive index and optical absorption", "method": {"name": "r²SCAN by independent particles, moved to HSE06's gap, without excitons, local fields, phonons or spin–orbit coupling", "program": "dft", "known_error": "In our tests on 54 crystals with direct gaps over 1.2 eV, it missed the refractive index measured below the gap by 3% on average, while Abbe numbers were about a quarter too high, and absorption near the edge was often only half the measured."}, "notes": ["If p, d or f levels of Bi and Sb form a band edge, spin–orbit coupling mixes them, which can brighten a weak or forbidden transition, though not one that parity forbids, and can shrink the spread between polarisations.", "The onsets share the error of HSE06's gap. In our tests on eight compounds of Cr, Fe, Co or Ni without moments, HSE06's gap was always wider than the measured one, by 0.5 to 2.3 eV, about as much as it lay above plain r²SCAN's."], "caution": "Some of these results are doubtful; see the notes after them.", "structure": {"cell": {"a": 6.141, "c": 11.959}, "sites": [["Hf", "4d", 0, 0.5, 0.25], ["Zr", "2a", 0, 0, 0], ["Ni", "8i", 0.2365, 0.2365, 0.1266], ["Bi", "4e", 0, 0, 0.2692], ["Sb", "4c", 0, 0.5, 0]], "relaxed_in": "r²SCAN", "starting_structure": "a calculated one from the Open Quantum Materials Database"}, "values": {"refractive_index_at_long_wavelengths": 4.23, "electronic_permittivity": 17.9, "refractive_index_at_589_nm": 5.26, "refractive_index_at_589_nm_by_polarisation": {"across c": 5.26, "along c": 5.28}, "birefringence_at_long_wavelengths": 0.113, "birefringence_at_589_nm": 0.015, "abbe_number": null, "onset_of_direct_absorption_at_1_per_μm_eV": 1.25, "onset_above_band_gap_eV": 0.44, "onset_of_direct_absorption_at_10_per_μm_eV": 1.62, "direct_absorption_at_589_nm_per_μm": 42, "efficiency_of_an_ideal_solar_cell_0.5_μm_thick_by_direct_absorption_percent": 17.9}, "ground_state": {"method": "r²SCAN", "program": "dft", "energy_above_hull_meV_per_atom": 17, "magnetic_order": "none"}, "notes_on_the_results": {"notes": ["Every transition is moved up by 0.21 eV, which makes the least direct gap 1.21 eV, as in HSE06. The band gap in HSE06 is 0.81 eV, and without phonons nothing is absorbed between the two.", "The transition across r²SCAN's least direct gap, at Γ, is forbidden or nearly so: its Kane energy 2|p|²/m is under 0.01 eV. The first transition at that point whose mean Kane energy is 1 eV or more lies 0.98 eV higher.", "Some polarisation reaches 1 per μm at 1.23 eV, and at 1.36 eV all of them do, a spread of 0.13 eV. By axis, it is first reached at 1.23 eV across c and 1.36 eV along c.", "Up to 8 eV, the mean ε₂, smoothed by 0.1 eV, has a peak of 23 at 2.3 eV.", "Light of 589 nm lies above the direct gap, so the index there is the real part of a complex one, which we haven't tested and which can change fast with the wavelength. The mean index doesn't rise from 656 nm to 486, where it is 5.42 and 4.44, so it has no Abbe number.", "Sunlight (AM1.5G) offers 53.8 mA/cm² above the band gap of 0.81 eV, of which a film 500 nm thick on a mirror, with no reflection at its front, absorbs 37.6 by direct transitions. With only the radiative loss of a perfect absorber with that gap, a film's efficiency would be 17.9%. With so indirect a gap a real film also absorbs with a phonon's help, as silicon does, and could be far more efficient.", "Spin–orbit coupling, which is left out, narrows the least direct gap by 0.09 eV, and may move the onsets by as much.", "The remaining notes are on the crystal's structure and ground state.", "Without spin–orbit coupling, a narrow gap in r²SCAN of a compound of Sb, Te, Hg or Tl can be too wide as well as too narrow."]}, "run_times": {"this_property": ["HSE06 single point with band energies (11 atoms, 75 k-points, bands at 9 k-points): 39 s on 16 vCPUs (AMD EPYC).", "r²SCAN single point with independent-particle optics (11 atoms, 147 k-points, 177 bands, k·p interpolation between the k-points): 1.8 min on 4 vCPUs (AMD EPYC).", "r²SCAN single point with independent-particle optics (11 atoms, 147 k-points, 1 k-point for the optics, 51 empty bands): 35 s on 4 vCPUs (AMD EPYC).", "Together these used 20 vCPU-minutes."]}}